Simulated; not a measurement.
{"formula": "Ba5V5O14", "space_group": "C2/m", "property": "vacancy", "of": {"defect": "O vacancy", "site": ["O", "4i", 0.3332, 0, 0.0091], "charge": 0}, "method": {"name": "r²SCAN+U (U = 1 eV on V) supercell, relaxed in a fixed cell", "program": "dft"}, "notes": ["It is in a ferromagnetic supercell of 72 atoms that repeats every 10.0 Å.", "With a U, the energy of elemental O has a shift that is fitted to measured formation enthalpies.", "In the compound the chemical potential of O is at most its element's, and wherever it is lower, the vacancy costs less by as much.", "Only the neutral defect was calculated, though in a crystal with a gap a charged one may cost less.", "An element's sites are numbered in the order in which the structure lists them.", "The remaining notes are on the crystal's structure and ground state.", "In our tests on oxides, the gap in r²SCAN with a U missed measured ones by 0.5 eV on average, and was about as often too wide as too narrow.", "r²SCAN+U can choose the wrong magnetic order, or give one to a crystal that really has none.", "With a U, an order of the d orbitals can distort a crystal far more than it really does."], "caution": "The crystal's structure or ground state is in some doubt; see the notes after the results.", "structure": {"cell": {"a": 10.06, "b": 5.773, "c": 12.056, "beta": 90.17}, "sites": [["Ba", "2a", 0, 0, 0], ["Ba", "4i", 0.3331, 0, 0.5701], ["Ba", "4i", 0.3337, 0, 0.2395], ["V", "2c", 0, 0, 0.5], ["V", "4i", 0.0019, 0, 0.2873], ["V", "4i", 0.3324, 0, 0.8689], ["O", "4i", 0.1545, 0, 0.3963], ["O", "4i", 0.1696, 0, 0.816], ["O", "4i", 0.3332, 0, 0.0091], ["O", "8j", 0.0761, 0.2268, 0.6016], ["O", "8j", 0.0861, 0.2554, 0.1839]], "relaxed_in": "r²SCAN+U (U = 1 eV on V)", "starting_structure": "a calculated one from the Materials Project"}, "values": {"formation_energy_with_its_atom_put_in_its_element_eV": 5.23, "element_as": "O₂'s fitted energy", "change_of_net_moment_muB": 0.0}, "ground_state": {"method": "r²SCAN+U", "program": "dft", "energy_above_hull_meV_per_atom": 3, "magnetic_order": "ferromagnetic", "kind_of_order_is_decided_in_this_method": false}, "notes_on_the_results": {"notes": ["Of the sites that DFT relaxed, the cheapest is O3.", "Relaxing moves the nearest atom, V, by 0.18 Å outwards. The only distance that shortens by 0.4 Å or more, to under 3.6 Å, is Ba–O, from 3.35 to 2.81 Å.", "The crystal's gap in r²SCAN+U is 0.37 eV, and the vacancy leaves no level deep in it, and no free electrons or holes. Its filled levels lie in the valence band or near it, so any electrons that it frees lie that low, which doesn't rule out a deep donor.", "Taken as a simple anion's, the vacancy frees two electrons. A U can hold them on single atoms, so relaxations were started with them on chosen atoms, and with none chosen. In the lowest, they go mainly to 2 V at 3.6 Å, 1 V at 3.7 Å and 3 V at 4.7 Å from the empty site. The moment within those atoms' spheres is 0.7 to 1.5 μB, against 0.3 to 1.8 in the crystal. Of the four starts, one ended in that state. The start on 1 V at 1.7 Å ended with them on 1 V at 1.7 Å, 0.22 eV higher. The start on 1 V at 1.7 Å and 1 V at 3.7 Å ended with them on no single atom with a U, 0.08 eV higher. The start with none chosen ended with them on no single atom with a U, 0.10 eV higher. Other placements may be lower.", "The vacancy is set against the supercell relaxed without it, which lies 0.09 eV under the undistorted crystal. A learned potential (PET-OMat) finds the crystal itself ready to distort, as DFT does, so DFT started from the undistorted crystal. Other minima weren't looked for, and one may be lower. Also relaxed: O4, 0.18 eV higher (its largest move is O's 0.35 Å and its shortest new contact is Ba–O at 2.93 Å); O1, 0.21 eV higher (its largest move is O's 0.36 Å and its shortest new contact is Ba–O at 2.94 Å); O5, 0.65 eV higher (its largest move is O's 0.55 Å and its shortest new contact is Ba–O at 2.81 Å); O2, 0.66 eV higher.", "The remaining notes are on the crystal's structure and ground state.", "The crystal's structure is within 0.1 Å of space group P-3m1.", "The crystal's relaxation began in space group P-3m1 with 24 atoms in the primitive cell, and didn't keep that symmetry.", "The lowest calculated mixture of competing phases rests on the fitted energy of V, with which that metal's compounds are usually off by 0.1 eV for each of its atoms, and seldom by over 0.3. Alloys and other metal-rich compounds of V are left out in r²SCAN+U, and one of them might lower the mixture.", "The magnetic order is undecided, since the lowest states are too close to rank with confidence."]}, "run_times": {"this_property": ["The learned potential PET-OMat, relaxations of a supercell with a vacancy (71 atoms, 5 defect positions): 77 s on 16 vCPUs (Intel Xeon).", "r²SCAN+U relaxation in a fixed cell, 17 runs (12 k-points, spin-polarised): from 2.6 min (71 atoms, 9 steps) to 13 min (71 atoms, 23 steps) on 16 vCPUs, summing to 98 min.", "r²SCAN+U single point, 4 runs (spin-polarised): from 12 s (24 atoms, 36 k-points) to 5.3 min (72 atoms, 45 k-points) on 16 vCPUs, summing to 9.5 min.", "Together these used 29 vCPU-hours.", "Its runs, timed or not, include those on the perfect crystal, but not any shared ones behind its element's energy."]}}